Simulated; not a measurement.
{"property": "segregation of a dopant, solute or vacancy to a planar fault", "host": "Au", "host_structure": "fcc", "fault": "intrinsic stacking fault on (1 1 1)", "guest": "Hf on a site of Au", "series": ["Guests on sites of Au at the intrinsic stacking fault on (1 1 1) in fcc Au"], "definition": "A segregation energy is that of the cell with the guest at a site, less that with it at the reference, 13.1 Å from the fault's middle. A negative one means that the fault binds the guest.", "method": "r²SCAN in VASP 6.6.1, with plane waves and PAW, in a fixed periodic cell of 132 sites, in which the faults lie 26 Å apart and the guest 10.1 Å from its images. The learned potential PET-MAD, which knows no charge, relaxed 15 starts, with the guest or its neighbours pushed off each site. r²SCAN relaxed every atom, from each ideal site, with no shake to break a start's symmetry. It took the PAW files Au and Hf_sv_GW, and our own optimiser moved the atoms. Any Bader charges are critic2's, on VASP's grid, and any moments are within the PAW spheres. The plane waves had a cutoff of 390 eV, with Gaussian smearing of 0.2 eV, and energies are taken to zero width. It was relaxed on 4×4×1 k-points, and its energy is on 6×6×2. Each final structure was run with and without spin, on the coarser mesh, and the lower state kept. PBEsol and RPBE repeated the main sites as single points on r²SCAN's structures, at 390 and 390 eV. The structures were scaled by 0.989 for PBEsol and 1.017 for RPBE, which brings the pure host to that functional's own volume. There is no spin–orbit coupling, and no vibration or temperature. Neighbours are listed out to 3.56 Å, or to 1.22 times the nearest one's distance if that is more. The clean fault's and the perfect crystal's values are from smaller cells, with their own meshes and cutoffs.", "known_errors": "No segregation energy has been checked directly. The changes that they imply in an intrinsic fault's energy missed their check against four measured alloys of Cu and Ag, with 5 to 10% of solute: all fell, as measured, but the median error was 75% (8 mJ/m²), and the three of Cu fell too far. Wider or longer cells, or denser k-meshes, moved the energies of ten substitutional solutes in nonmagnetic elemental metals by 0.005 eV (5%) on average, and at most by 0.02. Larger cells weren't tried in compounds. A search with three times the starts and no symmetry changed one of 13 cases drawn at random, none of them an interstitial, by over 0.01 eV. That was Ni in TiN, by 0.06, which can leave its site in several directions. A metal's expansion is an estimate, corrected by the finer mesh's stress and a guessed stiffness, and can differ by 0.05 Å from its relaxed structure's. Any checks and tests that are quoted were made in another program, our DFT code, on like cells. On six nonmagnetic solutes in metals, the two programs' segregation energies differed on average by 0.005 eV (6%) in r²SCAN, and 0.006 (9%) in PBEsol and RPBE.", "segregation_energy_on_the_site_nearest_the_fault's_middle_eV": {"r2SCAN": 0.036, "PBEsol": 0.022, "RPBE": 0.028}, "agreement": "The methods agree on the sign. They span 0.014, or 49% of their mean size.", "lowest_site_near_the_fault": {"height_ang": -3.59, "segregation_energy_eV": {"r2SCAN": 0.001, "PBEsol": -0.004, "RPBE": -0.001}}, "sites": [{"height_ang": -1.2, "segregation_energy_eV": {"r2SCAN": 0.036, "PBEsol": 0.022, "RPBE": 0.028}, "r2SCAN": {"without_the_guest": {"stacking": "hexagonal", "neighbours_ang": "6 Au at 2.918, 3 Au at 2.926, 3 Au at 2.936"}, "neighbours_ang": "6 Au at 2.891, 6 Au at 2.905", "move_off_the_site_ang": 0.01, "bader_charge_e": 2.0, "segregation_on_the_coarser_mesh_eV": 0.009}}, {"height_ang": -3.59, "segregation_energy_eV": {"r2SCAN": 0.001, "PBEsol": -0.004, "RPBE": -0.001}, "r2SCAN": {"without_the_guest": {"stacking": "cubic", "neighbours_ang": "9 Au at 2.918, 3 Au at 2.926"}, "neighbours_ang": "6 Au at 2.889, 6 Au at 2.896", "move_off_the_site_ang": 0.01, "bader_charge_e": 2.0, "segregation_on_the_coarser_mesh_eV": -0.017}}, {"height_ang": -5.98, "segregation_energy_eV": {"r2SCAN": 0.007}, "r2SCAN": {"without_the_guest": {"stacking": "cubic", "neighbours_ang": "12 Au at 2.918"}, "neighbours_ang": "12 Au at 2.892", "move_off_the_site_ang": 0.0, "bader_charge_e": 2.0, "segregation_on_the_coarser_mesh_eV": -0.001}}, {"height_ang": -10.74, "segregation_energy_eV": {"r2SCAN": 0.004}, "r2SCAN": {"without_the_guest": {"stacking": "cubic", "neighbours_ang": "12 Au at 2.918"}, "neighbours_ang": "12 Au at 2.893", "move_off_the_site_ang": 0.0, "bader_charge_e": 2.0, "segregation_on_the_coarser_mesh_eV": 0.001}}, {"height_ang": -13.13, "role": "the reference", "stands_at_eV": 0.0, "r2SCAN": {"without_the_guest": {"stacking": "cubic", "neighbours_ang": "12 Au at 2.918"}, "neighbours_ang": "6 Au at 2.890, 6 Au at 2.895", "move_off_the_site_ang": 0.0, "bader_charge_e": 2.0}}], "change_in_the_fault's_energy_for_each_percent_of_those_sites_mJ_per_m2": {"about": "It's an estimate for dilute guests spread at random, with no segregation. One part sums the energies on the 6 atomic planes of Au nearest the fault, and is uncertain by about 0.7, from the reference alone. The other is from the fault's own stress, as each per cent changes the lattice by +0.044%, taken as alike along all axes.", "r2SCAN": 2.6, "its_parts": {"from_the_sites": 1.9, "from_the_lattice": 0.7}}, "relaxation_volume_at_the_reference_from_the_cell's_pressure_r2SCAN_ang3": 2.3, "clean_fault_r2SCAN": {"energy_mJ_per_m2": 30.9, "expansion_along_the_normal_ang": 0.04, "volume_for_each_site_ang3": 17.6}, "perfect_crystal_r2SCAN": {"space_group": "Fm-3m (225)", "unstrained_cell_to_which_the_indices_refer": {"a_ang": 4.127, "b_ang": 4.127, "c_ang": 4.127, "alpha": 90.0, "beta": 90.0, "gamma": 90.0}, "bulk_modulus_at_fixed_shape_and_sites_GPa": 155}, "structures_r2SCAN": {"about": "The atoms are those nearest the guest, in Å from it, with z along the fault's normal.", "cell_ang": [[8.754, -5.054, 0.0], [0.0, 10.108, 0.0], [0.0, 0.0, 26.255]], "at_a_height_of_-1.2_ang": ["Hf 0.000 0.000 0.000", "Au 1.443 2.506 -0.007", "Au 2.891 -0.003 -0.007", "Au -1.448 -2.502 -0.007", "Au 1.448 -2.502 -0.007", "Au -2.891 -0.003 -0.007", "Au -1.443 2.506 -0.007", "Au 1.444 0.834 2.378", "Au 0.000 -1.667 2.378", "Au -1.444 0.834 2.378", "Au 1.445 0.834 -2.380", "Au 0.000 -1.668 -2.380", "Au -1.445 0.834 -2.380", "Au -2.926 -1.689 -2.412", "Au 2.926 -1.689 -2.412", "Au 0.000 3.379 -2.412", "Au -2.927 -1.690 2.413", "Au 2.927 -1.690 2.413", "Au 0.000 3.380 2.413", "Au 0.000 0.000 4.799", "Au 4.374 2.526 -0.008", "Au 0.000 -5.051 -0.008", "Au -4.374 2.526 -0.008", "Au 1.458 -4.214 2.402", "Au -2.921 3.370 2.402", "Au 1.457 -4.215 -2.405", "Au -2.922 3.369 -2.405", "Au -1.458 -0.842 -4.789", "Au 0.000 1.683 -4.789", "Au 1.458 -0.842 -4.789"], "at_the_reference": ["Hf 0.000 0.000 0.000", "Au 1.445 2.503 0.000", "Au 2.890 0.000 0.000", "Au -1.445 -2.503 0.000", "Au 1.445 -2.503 0.000", "Au -2.890 0.000 0.000", "Au -1.445 2.503 0.000", "Au 1.447 0.836 -2.364", "Au -1.447 -0.836 2.364", "Au 1.447 -0.836 2.364", "Au 0.000 -1.671 -2.364", "Au 0.000 1.671 2.364", "Au -1.447 0.836 -2.364", "Au 2.932 1.693 2.403", "Au -2.932 -1.693 -2.403", "Au 0.000 -3.386 2.403", "Au 2.932 -1.693 -2.403", "Au -2.932 1.693 2.403", "Au 0.000 3.386 -2.403", "Au -4.377 -2.527 0.000", "Au 0.000 5.054 0.000", "Au -4.377 2.527 0.000", "Au 2.919 -3.369 2.386", "Au 1.459 -4.212 -2.386", "Au -1.459 4.212 2.386", "Au -2.919 3.369 -2.386", "Au 1.457 0.841 4.770", "Au -1.457 -0.841 -4.770", "Au 0.000 -1.682 4.770", "Au 1.457 -0.841 -4.770"]}, "run_times": ["r²SCAN relaxation of the perfect crystal, in VASP (1 atoms): 424 s on 16 vCPUs (AMD EPYC).", "r²SCAN relaxation of a fault, with single points of it and of the perfect crystal, in VASP (11 atoms): 1,993 s on 32 vCPUs (AMD EPYC).", "a search of a guest's sites and forms on the learned potential PET-MAD (132 atoms): 44 s on 16 vCPUs (AMD EPYC).", "r²SCAN runs of the wide cell without a guest, in VASP, 2 runs (132 atoms): 5,584 to 7,513 s each on 32 vCPUs (AMD EPYC).", "r²SCAN relaxation and single point of a guest at one site, in VASP, 5 runs (132 atoms): 6,736 to 17,481 s each on 32 vCPUs (AMD EPYC, Intel Xeon).", "PBEsol search for the perfect crystal's volume, in VASP (1 atoms): 59 s on 16 vCPUs (Intel Xeon).", "PBEsol single points on r²SCAN's structures, in VASP, 3 runs (132 atoms): 4,471 to 5,667 s each on 32 vCPUs (AMD EPYC).", "RPBE search for the perfect crystal's volume, in VASP (1 atoms): 77 s on 16 vCPUs (Intel Xeon).", "RPBE single points on r²SCAN's structures, in VASP, 3 runs (132 atoms): 4,300 to 6,822 s each on 32 vCPUs (AMD EPYC)."]}